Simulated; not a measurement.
{"formula": "LiPuO2", "space_group": "P2_1/c", "property": "relaxed structure and formation energy", "method": {"name": "r²SCAN+U (U = 1 eV on Pu)", "program": "dft", "known_error": "On 18 oxides and halides of Np and Pu in our tests, each left out of the fit of its elements' energies, it missed measured formation enthalpies by 0.04 eV per atom on average, but, partly against estimated enthalpies, it put some halides 0.05 to 0.27 too low."}, "notes": ["A learned potential took the relaxation's first steps, and DFT finished it. No distortion of lower symmetry was looked for, except any that an order of spins or orbitals brings, so the crystal may be unstable against one.", "The values with spin–orbit coupling rest on a further run, with no atom moved and the spins started along c. All the others leave it out.", "The hull is built from a list of measured and predicted phases of these elements, in the same method. Most of those were relaxed by a learned potential and then loosely by DFT, which in a few left the potential's cell as it was.", "The energies of the metals with a U, and of O₂, F₂ and Cl₂, each have a shift that is fitted to measured formation enthalpies.", "The density takes Pu's mass number as 244.", "A label such as O1 counts that element's sites, in the structure's order.", "The formation energy is relative to bcc Li, Pu's fitted energy and O₂'s fitted energy.", "Our list of phases has no other structure of this formula, so none was compared.", "The moments on plutonium are the spins alone, without the orbital moment, which opposes the spin and is usually as large or larger. The real moments on plutonium, and their order, may be quite different, or they may vanish. With five 5f electrons plutonium's real moment is about 1 μB at most, and with six it is zero, so a larger spin here doesn't mean a larger real moment.", "Plutonium has no stable isotope, so this crystal is radioactive.", "Its gap is called direct or indirect in the zone of the magnetic cell, which is twice as large as the crystal's primitive cell and folds its bands.", "The formation energy isn't corrected for spin–orbit coupling.", "In our tests on NpO₂ and PuO₂, the gap in r²SCAN+U was 0.9 to 1.4 eV too narrow (against the measured gaps in McCleskey et al., J. Appl. Phys. 113, 013515, 2013).", "With spin–orbit coupling a gap in r²SCAN+U is usually too narrow, so it needn't be nearer the real one than the gap without.", "r²SCAN+U can choose the wrong magnetic order, or give one to a crystal that really has none."], "caution": "Some of these results are doubtful; see the notes after them.", "structure": {"cell": {"a": 6.508, "b": 6.092, "c": 6.761, "beta": 120.56}, "sites": [["Li", "4e", 0.183, 0.1692, 0.397], ["Pu", "4e", 0.2768, 0.6385, 0.5417], ["O", "4e", 0.0517, 0.5974, 0.7313], ["O", "4e", 0.4673, 0.1965, 0.112]], "relaxed_in": "r²SCAN+U (U = 1 eV on Pu)", "before_relaxation": {"source": "a calculated one from the Alexandria database", "space_group": "P2_1/c", "cell": {"a": 6.437, "b": 6.197, "c": 6.576, "beta": 120.51}, "sites": [["Li", "4e", 0.1941, 0.1567, 0.4225], ["Pu", "4e", 0.271, 0.6323, 0.5299], ["O", "4e", 0.0505, 0.607, 0.7328], ["O", "4e", 0.4798, 0.1834, 0.1337]]}}, "values": {"formation_energy_eV_per_atom": -2.923, "energy_above_hull_meV_per_atom": 33, "band_gap_eV": 1.38, "gap_is_direct": true, "least_direct_gap_eV": 1.38, "density_g_per_cm3": 8.14, "volume_Å3_per_atom": 14.43, "magnetic_order": "antiferromagnetic", "kind_of_order_is_decided_in_this_method": true, "net_moment_μB_per_formula_unit": 0.0, "band_gap_with_spin_orbit_eV": 1.13, "dimensions_of_bonding": 3, "is_polar": false, "nearest_neighbours_Å": {"Li–O": 1.86, "Pu–O": 2.3}, "neighbours": {"Li": "3 O (1 at 1.86, 1 at 1.91 and 1 at 1.94 Å) [distorted LiO₃ trigonal plane]", "Pu": "6 O at 2.30 to 2.46 Å", "O1": "2 Li at 1.91 and 1.94 Å (154° apart) and 3 Pu (1 at 2.40, 1 at 2.45 and 1 at 2.46 Å)", "O2": "1 Li at 1.86 Å and 3 Pu (1 at 2.30, 1 at 2.31 and 1 at 2.40 Å)"}, "shortest_distances_of_other_pairs_Å": {"Li–Pu": 2.96, "Li–Li": 3.52, "Pu–Pu": 3.64}, "lowest_mixture_of_other_formulas": [{"formula": "Pu2O3", "space_group": "Ia-3", "share_of_atoms": 0.625, "formation_energy_eV_per_atom": -3.512, "structure_is_from": "the Materials Project"}, {"formula": "Li2O", "space_group": "Fm-3m", "share_of_atoms": 0.375, "formation_energy_eV_per_atom": -2.031, "structure_is_from": "the Materials Project"}], "energy_above_that_mixture_meV_per_atom": 33}, "notes_on_the_results": {"notes": ["Through its 3 O, Li shares edges with 2 Pu, and corners with 2 Li (Li–O–Li 154°) and 5 Pu. Through its 6 O, Pu shares edges with 2 Li and 4 Pu, and corners with 5 Li and 4 Pu (Pu–O–Pu 129 to 160°).", "Occupations of the f shells' natural orbitals, out of 1 for each spin, with U = 1 eV on Pu: Pu, majority 0.99 × 4, 0.97, 0.08, 0.07 and minority 0.05 × 2, 0.04, 0.02 × 3, 0.01. These 5f orbitals are found without spin–orbit coupling, which would mix them, so the real states are combinations of them.", "The electrons with a U may settle in several states, and this is the lowest that a search found in this cell."]}, "run_times": {"relaxation_and_ground_state": ["The learned potential PET-OMat, first guess at the structure, which DFT may not use (16 atoms): 10 s on 4 vCPUs (AMD EPYC).", "r²SCAN+U single point, 10 runs (16 atoms, spin-polarised): from 34 s (36 k-points, light settings) to 5.3 min (48 k-points) on 4 vCPUs, summing to 15 min.", "r²SCAN+U single point, 14 runs (spin-polarised): from 21 s (32 atoms, 18 k-points, light settings) to 9.2 min (16 atoms, 180 k-points) on 16 vCPUs, summing to 24 min.", "r²SCAN+U search for the lowest filling of the orbitals, 2 runs (spin-polarised, light settings): 56 s (32 atoms, 8 k-points) and 2.5 min (16 atoms, 20 k-points) on 4 vCPUs.", "r²SCAN+U relaxation (16 atoms, 48 k-points, spin-polarised, 10 steps): 2.3 min on 16 vCPUs (Intel Xeon).", "r²SCAN+U single point with band energies, 3 runs (32 atoms, spin-polarised): from 43 s (18 k-points, bands at 14 k-points) to 1.9 min (90 k-points, bands at 73 k-points) on 16 vCPUs (Intel Xeon), summing to 4.3 min.", "r²SCAN+U+SOC single point with band energies (32 atoms, 18 k-points, bands at 14 k-points): 10 min on 16 vCPUs (Intel Xeon).", "r²SCAN+U+SOC single point with band energies (32 atoms, 18 k-points, with a search for the band edges over many further k-points): 42 min on 32 vCPUs (Intel Xeon).", "Together these used 35 vCPU-hours."]}}